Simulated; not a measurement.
{"formula": "YZnGa", "space_group": "P6_3/mmc", "property": "phonon spectrum", "method": {"name": "harmonic phonons by finite displacements in r²SCAN", "program": "Our DFT code for the forces and phonopy 4.13 for the interpolation, with our own scripts for the force constants and sums", "known_error": "In our tests of r²SCAN, 11 of 136 crystals with a measured structure had an imaginary mode, and in 7 crystals whose lowest mode was at 20i to 73i cm⁻¹, VASP's lay within 9 cm⁻¹ of it."}, "notes": ["The force constants are from frozen waves at 8 distinct wavevectors, on a superlattice that is at least 14 Å across.", "The electrons are smeared by 0.15 eV, which weakens any anomaly that comes from the Fermi surface.", "The zone's boundary is listed only where a wave doubles the cell.", "In a metal an imaginary mode can depend on the functional: in our test on a compound without moments, one of about 70i cm⁻¹ in r²SCAN was a real 75 in PBEsol.", "The k-points can move a metal's low modes far: in our tests a denser mesh raised one by half in one metal, and made a large imaginary one real in another.", "The dispersion's lines are in the reciprocal axes of the conventional cell, and run from Γ up to the wave that doubles the primitive cell. A point with * is interpolated, which is least sure for the lowest branches, and can make a real mode imaginary.", "A negative frequency is an imaginary one.", "The remaining notes are on the crystal's structure and ground state.", "A real form can lie above another if it is made at high pressure or temperature. DFT can also misrank two forms, as r²SCAN puts rutile above anatase, and hcp Co above bcc."], "caution": "Some of these results are doubtful; see the notes after them.", "values": {"has_imaginary_modes": true, "most_imaginary_frequency_cm-1": -98, "most_imaginary_at": "Γ", "highest_frequency_cm-1": 240, "optical_frequencies_at_gamma_cm-1": [-98, 87, 105, 105, 109, 139, 139, 142, 164, 164, 186, 220, 220, 226, 226], "frequencies_at_zone_boundary_cm-1": {"M": [22, 52, 98, 105, 107, 111, 120, 122, 125, 130, 138, 146, 170, 181, 198, 215, 222, 233], "L": [59, 59, 85, 85, 110, 110, 120, 120, 128, 128, 135, 135, 176, 176, 208, 208, 229, 229], "A": [63, 63, 70, 70, 70, 70, 92, 92, 154, 154, 154, 154, 165, 165, 225, 225, 225, 225]}, "dispersion_cm-1": {"(ζ, 0, 0)": {"ζ = 0": [-98, 0, 0, 0, 87, 105, 105, 109, 139, 139, 142, 164, 164, 186, 220, 220, 226, 226], "ζ = 1/8*": [-85, 36, 36, 58, 76, 107, 108, 113, 138, 140, 142, 159, 159, 182, 219, 220, 226, 228], "ζ = 1/4": [-52, 56, 67, 68, 108, 108, 110, 127, 134, 136, 144, 148, 150, 175, 217, 220, 222, 231], "ζ = 3/8*": [-13, 50, 89, 94, 107, 110, 124, 128, 131, 134, 136, 146, 160, 171, 211, 215, 221, 233], "ζ = 1/2": [22, 52, 98, 105, 107, 111, 120, 122, 125, 130, 138, 146, 170, 181, 198, 215, 222, 233]}, "(ζ, ζ, 0)": {"ζ = 0": [-98, 0, 0, 0, 87, 105, 105, 109, 139, 139, 142, 164, 164, 186, 220, 220, 226, 226], "ζ = 1/6*": [-40, 49, 75, 77, 108, 116, 122, 127, 134, 137, 143, 146, 146, 171, 211, 220, 225, 231], "ζ = 1/4": [28, 41, 95, 103, 106, 122, 126, 129, 130, 135, 140, 145, 166, 169, 198, 207, 230, 235], "ζ = 1/3*": [39, 39, 102, 102, 115, 115, 126, 127, 128, 132, 145, 145, 181, 181, 189, 189, 229, 240], "ζ = 1/2": [22, 52, 98, 105, 107, 111, 120, 122, 125, 130, 138, 146, 170, 181, 198, 215, 222, 233]}, "(0, 0, ζ)": {"ζ = 0": [-98, 0, 0, 0, 87, 105, 105, 109, 139, 139, 142, 164, 164, 186, 220, 220, 226, 226], "ζ = 1/8*": [-88, 19, 19, 21, 86, 102, 102, 110, 141, 141, 143, 163, 163, 185, 220, 220, 226, 226], "ζ = 1/4*": [-55, 37, 37, 40, 82, 94, 94, 110, 145, 145, 148, 161, 161, 180, 222, 222, 226, 226], "ζ = 3/8*": [43, 54, 54, 64, 74, 83, 83, 106, 150, 150, 156, 158, 158, 174, 223, 223, 226, 226], "ζ = 1/2": [63, 63, 70, 70, 70, 70, 92, 92, 154, 154, 154, 154, 165, 165, 225, 225, 225, 225]}}, "density_of_states": {"bin_width_cm-1": 20, "percent_of_modes": [0, 2, 7, 4, 9, 11, 24, 10, 8, 2, 8, 13, 0], "percent_imaginary": 1.1}, "mean_frequency_cm-1": null, "zero_point_energy_meV_per_atom": null, "vibrational_entropy_J_per_K_mol_atoms": null, "isochoric_heat_capacity_J_per_K_mol_atoms": null}, "structure": {"cell": {"a": 4.344, "c": 7.376}, "sites": [["Y", "2a", 0, 0, 0], ["Zn", "2c", "1/3", "2/3", 0.25], ["Ga", "2d", "1/3", "2/3", 0.75]], "relaxed_in": "r²SCAN", "starting_structure": "a calculated one from the Materials Project"}, "ground_state": {"method": "r²SCAN", "program": "our DFT code", "energy_above_hull_meV_per_atom": 24, "magnetic_order": "none"}, "notes_on_the_results": {"notes": ["The imaginary modes weren't calculated again with more k-points, although too few can make one where the bands are steep.", "There are imaginary modes at 2 of the 8 wavevectors that were calculated. The lowest calculated mode is 98i cm⁻¹ at Γ. It has 51% of its kinetic energy on Zn and 49% on Ga, and moves the atoms mostly along c. So the crystal, as calculated, would distort at 0 K, unless zero-point motion prevents it. Heat can make such a structure stable, which harmonic phonons can't show.", "The sums over the modes don't count as values, since they need every mode to be real. With every imaginary mode, which is 1.1% of all, taken as a real one of the same size, the sums over the zone give a mean frequency of 138 cm⁻¹, a zero-point energy of 25.6 meV per atom, and at 298 K an entropy of 38.3 and a heat capacity of 23.9 J/(K·mol of atoms).", "The remaining notes are on the crystal's structure and ground state.", "The crystal lies 24 meV per atom above another structure of this formula, one built by analogy with a form of ErZnGa, in space group P6_3mc."]}, "run_times": {"this_property": ["Our DFT code, r²SCAN single point (6 atoms, 1,152 k-points): 17 s on 4 vCPUs (AMD EPYC).", "Our DFT code, r²SCAN single point, 27 runs: from 20 s (6 atoms, 1,152 k-points) to 2.0 min (24 atoms, 288 k-points) on 16 vCPUs (AMD EPYC), summing to 28 min.", "phonopy, phonon spectrum and thermal properties from given force constants (6 atoms): 2 s on 4 vCPUs (AMD EPYC).", "phonopy, phonon density of states from given force constants (6 atoms): 2 s on 4 vCPUs (AMD EPYC).", "phonopy, phonon dispersion from given force constants (6 atoms): 2 s on 4 vCPUs (AMD EPYC).", "Together these used 7.4 vCPU-hours."]}}